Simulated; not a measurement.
{"material": "amorphous Sc₀.₉Zr₀.₁O₁.₅₅ on 4H-SiC", "family": "amorphous insulators on GaN and silicon carbide", "design": {"channel": "4H-SiC", "host": "Sc", "guest": "Zr", "share": 0.1, "nitrogen": 0}, "what": "one periodic stack of partly crystallised Sc₀.₉Zr₀.₁O₁.₅₅ and 4H-SiC(0001), with two interfaces", "formula": "Sc36Zr4C120H24O74Si120", "method": "Quenched from the melt with the learned potential PET-MAD, and partly relaxed in r²SCAN with the channel's inner planes held. The barriers use this stack's line-up, HSE06 edges for the channel, and dielectric-dependent PBE0 edges for the vibrating glass. The channel is two mirrored halves, whose backs are capped with hydrogen and face each other across a gap.", "check_against_measurements": {"summary": "Barriers for holes were compared with 18 photoemission values from three groups, mostly of simple oxides on GaN. A change of insulator within one group's values was 0.63 eV off, against 1.03 eV for predicting no change, but among the metal oxides alone it was hardly better than predicting no change. Barriers for electrons failed the same check (1.6 eV off, no better than no change), and oxynitrides, the interface's own dipole and the other properties are unchecked.", "properties": {"barrier for holes": {"bar": "missed, with an error in a change of 0.63 eV, where 0.5 was allowed and predicting no change gives 1.03", "least_change_taken_as_resolved": "0.65 eV"}}, "failed": {"barrier for electrons": "an error in a change of 1.63 eV, against a bar of 0.50 and 1.60 for predicting no change"}}, "known_limit": "Against 12 measured cases on GaN and SiC, ten of this method's conduction edges were within about 0.8 eV, as often high as low. MgO's was about 3 eV too low, and that of an oxide of Al and Ti 1.5 eV too high. So a change in the barrier for electrons between insulators was no better than predicting none.", "caveats": ["By our own rule, a cell is partly crystallised if its cations' strongest Bragg peak is over half a perfect crystal's. Glassy ones have 0.15 to 0.4 of it, and some lie between.", "The hybrid's gaps of these glasses can miss those of real films by about 2 eV either way. Silica's is 9.9 eV against a measured 8.9 (Afanas'ev and Stesmans, 2000), and MgO's barriers on GaN are 2.3 eV for holes and 0.1 for electrons, against a measured 1.2 and 2.8 (Supardan and colleagues, 2019)."], "quench_ps": 14.1, "partly_crystallised": true, "strongest_bragg_peak_of_the_cations": 0.552, "barriers_ev": {"electrons": 0.662, "holes": 2.025}, "r2scan_gap_at_one_k_point_ev": 2.709, "largest_force_left_ev_angstrom": 0.109, "structure_from_learned_potential": {"lattice_angstrom": [[9.228, 5.328, 0.0], [-9.228, 5.328, 0.0], [0.0, 0.0, 43.484]], "sites_fractional": [["Si", 0.0016, 0.5051, 0.6314], ["Si", 0.1676, 0.8337, 0.6277], ["Si", 0.0015, 0.999, 0.6303], ["Si", 0.1656, 0.3324, 0.6297], ["Si", 0.3337, 0.6668, 0.6288], ["Si", 0.3361, 0.1685, 0.6304], ["Si", 0.4962, 0.5003, 0.6305], ["Si", 0.6669, 0.833, 0.6296], ["Si", 0.5025, 0.9984, 0.6318], ["Si", 0.6686, 0.3344, 0.631], ["Si", 0.8301, 0.6638, 0.6307], ["Si", 0.8349, 0.1685, 0.6323], ["C", 0.1674, 0.6667, 0.615], ["C", 0.337, 0.002, 0.616], ["C", 0.1678, 0.166, 0.6159], ["C", 0.3314, 0.4994, 0.6152], ["C", 0.5006, 0.8336, 0.6156], ["C", 0.502, 0.3353, 0.6164], ["C", 0.665, 0.6655, 0.6158], ["C", 0.8353, 0.002, 0.6166], ["C", 0.6676, 0.1667, 0.6171], ["C", 0.8336, 0.4997, 0.6162], ["C", 0.998, 0.8317, 0.6156], ["C", 0.9994, 0.3355, 0.6168], ["Si", 0.1665, 0.6661, 0.5719], ["Si", 0.3347, 0.0008, 0.5724], ["Si", 0.1669, 0.1664, 0.5724], ["Si", 0.333, 0.4998, 0.5721], ["Si", 0.5001, 0.8337, 0.5722], ["Si", 0.5006, 0.3337, 0.5726], ["Si", 0.6662, 0.6661, 0.5724], ["Si", 0.8338, 0.0007, 0.5727], ["Si", 0.6669, 0.1667, 0.573], ["Si", 0.8333, 0.4997, 0.5726], ["Si", 0.9991, 0.833, 0.5722], ["Si", 0.9994, 0.3336, 0.5729], ["C", 0.1667, 0.5, 0.558], ["C", 0.3333, 0.8333, 0.558], ["C", 0.1667, 1.0, 0.558], ["C", 0.3333, 0.3333, 0.558], ["C", 0.5, 0.6667, 0.558], ["C", 0.5, 0.1667, 0.558], ["C", 0.6667, 0.5, 0.558], ["C", 0.8333, 0.8333, 0.558], ["C", 0.6667, 1.0, 0.558], ["C", 0.8333, 0.3333, 0.558], ["C", 0.0, 0.6667, 0.558], ["C", 0.0, 0.1667, 0.558], ["Si", 0.1667, 0.5, 0.5144], ["Si", 0.3333, 0.8333, 0.5144], ["Si", 0.1667, 1.0, 0.5144], ["Si", 0.3333, 0.3333, 0.5144], ["Si", 0.5, 0.6667, 0.5144], ["Si", 0.5, 0.1667, 0.5144], ["Si", 0.6667, 0.5, 0.5144], ["Si", 0.8333, 0.8333, 0.5144], ["Si", 0.6667, 1.0, 0.5144], ["Si", 0.8333, 0.3333, 0.5144], ["Si", 0.0, 0.6667, 0.5144], ["Si", 0.0, 0.1667, 0.5144], ["C", 0.1667, 0.6667, 0.4999], ["C", 0.3333, 0.0, 0.4999], ["C", 0.1667, 0.1667, 0.4999], ["C", 0.3333, 0.5, 0.4999], ["C", 0.5, 0.8333, 0.4999], ["C", 0.5, 0.3333, 0.4999], ["C", 0.6667, 0.6667, 0.4999], ["C", 0.8333, 0.0, 0.4999], ["C", 0.6667, 0.1667, 0.4999], ["C", 0.8333, 0.5, 0.4999], ["C", 0.0, 0.8333, 0.4999], ["C", 0.0, 0.3333, 0.4999], ["Si", 0.1667, 0.6667, 0.4565], ["Si", 0.3333, 0.0, 0.4565], ["Si", 0.1667, 0.1667, 0.4565], ["Si", 0.3333, 0.5, 0.4565], ["Si", 0.5, 0.8333, 0.4565], ["Si", 0.5, 0.3333, 0.4565], ["Si", 0.6667, 0.6667, 0.4565], ["Si", 0.8333, 0.0, 0.4565], ["Si", 0.6667, 0.1667, 0.4565], ["Si", 0.8333, 0.5, 0.4565], ["Si", 0.0, 0.8333, 0.4565], ["Si", 0.0, 0.3333, 0.4565], ["C", 1.0, 0.5, 0.4422], ["C", 0.1667, 0.8333, 0.4422], ["C", 0.0, 0.0, 0.4422], ["C", 0.1667, 0.3333, 0.4422], ["C", 0.3333, 0.6667, 0.4422], ["C", 0.3333, 0.1667, 0.4422], ["C", 0.5, 0.5, 0.4422], ["C", 0.6667, 0.8333, 0.4422], ["C", 0.5, 1.0, 0.4422], ["C", 0.6667, 0.3333, 0.4422], ["C", 0.8333, 0.6667, 0.4422], ["C", 0.8333, 0.1667, 0.4422], ["Si", 1.0, 0.5, 0.3986], ["Si", 0.1667, 0.8333, 0.3986], ["Si", 0.0, 0.0, 0.3986], ["Si", 0.1667, 0.3333, 0.3986], ["Si", 0.3333, 0.6667, 0.3986], ["Si", 0.3333, 0.1667, 0.3986], ["Si", 0.5, 0.5, 0.3986], ["Si", 0.6667, 0.8333, 0.3986], ["Si", 0.5, 1.0, 0.3986], ["Si", 0.6667, 0.3333, 0.3986], ["Si", 0.8333, 0.6667, 0.3986], ["Si", 0.8333, 0.1667, 0.3986], ["C", 0.1667, 0.6667, 0.3841], ["C", 0.3333, 0.0, 0.3841], ["C", 0.1667, 0.1667, 0.3841], ["C", 0.3333, 0.5, 0.3841], ["C", 0.5, 0.8333, 0.3841], ["C", 0.5, 0.3333, 0.3841], ["C", 0.6667, 0.6667, 0.3841], ["C", 0.8333, 0.0, 0.3841], ["C", 0.6667, 0.1667, 0.3841], ["C", 0.8333, 0.5, 0.3841], ["C", 0.0, 0.8333, 0.3841], ["C", 0.0, 0.3333, 0.3841], ["H", 0.1667, 0.6667, 0.3595], ["H", 0.3333, 0.0, 0.3595], ["H", 0.1667, 0.1667, 0.3595], ["H", 0.3333, 0.5, 0.3595], ["H", 0.5, 0.8333, 0.3595], ["H", 0.5, 0.3333, 0.3595], ["H", 0.6667, 0.6667, 0.3595], ["H", 0.8333, 0.0, 0.3595], ["H", 0.6667, 0.1667, 0.3595], ["H", 0.8333, 0.5, 0.3595], ["H", 0.0, 0.8333, 0.3595], ["H", 0.0, 0.3333, 0.3595], ["Si", 0.0037, 0.5021, 0.0002], ["Si", 0.1665, 0.837, 0.9994], ["Si", 0.004, 0.006, 0.9991], ["Si", 0.1675, 0.3364, 0.0001], ["Si", 0.3403, 0.6762, 0.9996], ["Si", 0.3356, 0.1708, 0.9992], ["Si", 0.5024, 0.5024, 1.0], ["Si", 0.6701, 0.8394, 0.9993], ["Si", 0.502, 0.0024, 0.9992], ["Si", 0.6694, 0.3389, 0.9994], ["Si", 0.8359, 0.6714, 0.0005], ["Si", 0.8361, 0.1703, 0.9985], ["C", 0.1699, 0.6712, 0.0135], ["C", 0.3349, 0.0033, 0.0135], ["C", 0.17, 0.1712, 0.0139], ["C", 0.3349, 0.5044, 0.0136], ["C", 0.5042, 0.839, 0.0148], ["C", 0.5015, 0.3354, 0.0143], ["C", 0.6682, 0.6703, 0.0138], ["C", 0.8369, 0.0042, 0.0137], ["C", 0.6682, 0.1702, 0.0131], ["C", 0.8365, 0.5038, 0.0143], ["C", 0.0016, 0.838, 0.0144], ["C", 0.0022, 0.3357, 0.0146], ["Si", 0.1673, 0.6675, 0.0575], ["Si", 0.3337, 0.0007, 0.0574], ["Si", 0.1671, 0.1673, 0.0577], ["Si", 0.3334, 0.5007, 0.0576], ["Si", 0.5008, 0.8344, 0.0579], ["Si", 0.5, 0.3333, 0.0578], ["Si", 0.6669, 0.6674, 0.0576], ["Si", 0.8339, 0.0007, 0.0574], ["Si", 0.6669, 0.1672, 0.0572], ["Si", 0.8338, 0.5005, 0.0578], ["Si", 0.0003, 0.8342, 0.0578], ["Si", 0.0003, 0.3334, 0.0578], ["C", 0.1667, 0.5, 0.0723], ["C", 0.3333, 0.8333, 0.0723], ["C", 0.1667, 1.0, 0.0723], ["C", 0.3333, 0.3333, 0.0723], ["C", 0.5, 0.6667, 0.0723], ["C", 0.5, 0.1667, 0.0723], ["C", 0.6667, 0.5, 0.0723], ["C", 0.8333, 0.8333, 0.0723], ["C", 0.6667, 1.0, 0.0723], ["C", 0.8333, 0.3333, 0.0723], ["C", 0.0, 0.6667, 0.0723], ["C", 0.0, 0.1667, 0.0723], ["Si", 0.1667, 0.5, 0.1158], ["Si", 0.3333, 0.8333, 0.1158], ["Si", 0.1667, 1.0, 0.1158], ["Si", 0.3333, 0.3333, 0.1158], ["Si", 0.5, 0.6667, 0.1158], ["Si", 0.5, 0.1667, 0.1158], ["Si", 0.6667, 0.5, 0.1158], ["Si", 0.8333, 0.8333, 0.1158], ["Si", 0.6667, 1.0, 0.1158], ["Si", 0.8333, 0.3333, 0.1158], ["Si", 0.0, 0.6667, 0.1158], ["Si", 0.0, 0.1667, 0.1158], ["C", 0.1667, 0.6667, 0.1303], ["C", 0.3333, 0.0, 0.1303], ["C", 0.1667, 0.1667, 0.1303], ["C", 0.3333, 0.5, 0.1303], ["C", 0.5, 0.8333, 0.1303], ["C", 0.5, 0.3333, 0.1303], ["C", 0.6667, 0.6667, 0.1303], ["C", 0.8333, 0.0, 0.1303], ["C", 0.6667, 0.1667, 0.1303], ["C", 0.8333, 0.5, 0.1303], ["C", 0.0, 0.8333, 0.1303], ["C", 0.0, 0.3333, 0.1303], ["Si", 0.1667, 0.6667, 0.1737], ["Si", 0.3333, 0.0, 0.1737], ["Si", 0.1667, 0.1667, 0.1737], ["Si", 0.3333, 0.5, 0.1737], ["Si", 0.5, 0.8333, 0.1737], ["Si", 0.5, 0.3333, 0.1737], ["Si", 0.6667, 0.6667, 0.1737], ["Si", 0.8333, 0.0, 0.1737], ["Si", 0.6667, 0.1667, 0.1737], ["Si", 0.8333, 0.5, 0.1737], ["Si", 0.0, 0.8333, 0.1737], ["Si", 0.0, 0.3333, 0.1737], ["C", 1.0, 0.5, 0.1881], ["C", 0.1667, 0.8333, 0.1881], ["C", 0.0, 0.0, 0.1881], ["C", 0.1667, 0.3333, 0.1881], ["C", 0.3333, 0.6667, 0.1881], ["C", 0.3333, 0.1667, 0.1881], ["C", 0.5, 0.5, 0.1881], ["C", 0.6667, 0.8333, 0.1881], ["C", 0.5, 1.0, 0.1881], ["C", 0.6667, 0.3333, 0.1881], ["C", 0.8333, 0.6667, 0.1881], ["C", 0.8333, 0.1667, 0.1881], ["Si", 1.0, 0.5, 0.2316], ["Si", 0.1667, 0.8333, 0.2316], ["Si", 0.0, 0.0, 0.2316], ["Si", 0.1667, 0.3333, 0.2316], ["Si", 0.3333, 0.6667, 0.2316], ["Si", 0.3333, 0.1667, 0.2316], ["Si", 0.5, 0.5, 0.2316], ["Si", 0.6667, 0.8333, 0.2316], ["Si", 0.5, 1.0, 0.2316], ["Si", 0.6667, 0.3333, 0.2316], ["Si", 0.8333, 0.6667, 0.2316], ["Si", 0.8333, 0.1667, 0.2316], ["C", 0.1667, 0.6667, 0.2461], ["C", 0.3333, 0.0, 0.2461], ["C", 0.1667, 0.1667, 0.2461], ["C", 0.3333, 0.5, 0.2461], ["C", 0.5, 0.8333, 0.2461], ["C", 0.5, 0.3333, 0.2461], ["C", 0.6667, 0.6667, 0.2461], ["C", 0.8333, 0.0, 0.2461], ["C", 0.6667, 0.1667, 0.2461], ["C", 0.8333, 0.5, 0.2461], ["C", 0.0, 0.8333, 0.2461], ["C", 0.0, 0.3333, 0.2461], ["H", 0.1667, 0.6667, 0.2707], ["H", 0.3333, 0.0, 0.2707], ["H", 0.1667, 0.1667, 0.2707], ["H", 0.3333, 0.5, 0.2707], ["H", 0.5, 0.8333, 0.2707], ["H", 0.5, 0.3333, 0.2707], ["H", 0.6667, 0.6667, 0.2707], ["H", 0.8333, 0.0, 0.2707], ["H", 0.6667, 0.1667, 0.2707], ["H", 0.8333, 0.5, 0.2707], ["H", 0.0, 0.8333, 0.2707], ["H", 0.0, 0.3333, 0.2707], ["O", 0.4772, 0.1654, 0.9092], ["Sc", 0.2794, 0.944, 0.8183], ["Sc", 0.0088, 0.1635, 0.6988], ["O", 0.4348, 0.9172, 0.8434], ["Sc", 0.9772, 0.3676, 0.7547], ["O", 0.2707, 0.0635, 0.7762], ["O", 0.6722, 0.3589, 0.9618], ["O", 0.8518, 0.0005, 0.7206], ["O", 0.9656, 0.783, 0.7182], ["O", 0.9964, 0.6799, 0.9049], ["O", 0.5157, 0.6734, 0.9089], ["O", 0.8663, 0.9173, 0.8444], ["O", 0.3471, 0.361, 0.9108], ["O", 0.6814, 0.9645, 0.8078], ["O", 0.3405, 0.1695, 0.6685], ["O", 0.1183, 0.3373, 0.7271], ["Sc", 0.8114, 0.4437, 0.8721], ["O", 0.9375, 0.2046, 0.8381], ["Sc", 0.3271, 0.9897, 0.9337], ["O", 0.3607, 0.86, 0.905], ["Sc", 0.0609, 0.9014, 0.7562], ["O", 0.6345, 0.7478, 0.726], ["O", 0.3762, 0.853, 0.7851], ["Sc", 0.1704, 0.175, 0.9281], ["Sc", 0.2636, 0.2578, 0.7551], ["O", 0.6791, 0.4973, 0.7258], ["O", 0.1583, 0.996, 0.9072], ["Sc", 0.1731, 0.6753, 0.881], ["Sc", 0.8145, 0.815, 0.6978], ["O", 0.3312, 0.6675, 0.7228], ["O", 0.6981, 0.249, 0.8515], ["Sc", 0.6962, 0.68, 0.8856], ["O", 0.8886, 0.8999, 0.7794], ["O", 0.4016, 0.4203, 0.7257], ["Sc", 0.7517, 0.183, 0.8102], ["O", 0.4636, 0.3669, 0.7802], ["Sc", 0.3399, 0.5181, 0.9385], ["O", 0.8635, 0.8613, 0.9003], ["Sc", 0.9861, 0.3237, 0.9329], ["O", 0.1296, 0.7887, 0.8461], ["Sc", 0.6648, 0.3587, 0.7648], ["O", 0.5872, 0.1648, 0.7834], ["O", 0.1613, 0.8451, 0.9617], ["Zr", 0.9431, 0.6008, 0.8113], ["Sc", 0.1953, 0.9935, 0.6942], ["O", 0.3368, 0.173, 0.9606], ["Sc", 0.4309, 0.0305, 0.7545], ["O", 0.7547, 0.5883, 0.7869], ["Sc", 0.3209, 0.2426, 0.8201], ["O", 0.0095, 0.5302, 0.669], ["O", 0.845, 0.6769, 0.9625], ["Sc", 0.9786, 0.0761, 0.81], ["O", 0.0074, 0.9962, 0.6687], ["O", 0.5724, 0.6691, 0.8481], ["O", 0.5143, 0.9911, 0.6696], ["O", 0.8454, 0.1799, 0.9615], ["Sc", 0.7374, 0.7381, 0.8154], ["O", 0.6656, 0.8288, 0.6671], ["O", 0.4924, 0.9898, 0.961], ["O", 0.3593, 0.6894, 0.9619], ["Sc", 0.0286, 0.8858, 0.8651], ["Sc", 0.2168, 0.6926, 0.7612], ["O", 0.2759, 0.3661, 0.8457], ["Sc", 0.1838, 0.6976, 0.6954], ["O", 0.1712, 0.8355, 0.6651], ["O", 0.0473, 0.5778, 0.7298], ["O", 0.0135, 0.1846, 0.9052], ["O", 0.1338, 0.0362, 0.8302], ["Sc", 0.5732, 0.5685, 0.7561], ["O", 0.2536, 0.8818, 0.7254], ["Sc", 0.9887, 0.8414, 0.9344], ["O", 0.6669, 0.8501, 0.9619], ["Sc", 0.6679, 0.1668, 0.6997], ["O", 0.8305, 0.6447, 0.8466], ["O", 0.0856, 0.7622, 0.7842], ["O", 0.6703, 0.3352, 0.6696], ["O", 0.4747, 0.4913, 0.6679], ["Sc", 0.1254, 0.4131, 0.8271], ["Sc", 0.8666, 0.5393, 0.7045], ["Zr", 0.5416, 0.8631, 0.9292], ["O", 0.8199, 0.6568, 0.6681], ["O", 0.8039, 0.332, 0.7271], ["Sc", 0.8568, 0.0566, 0.877], ["O", 0.0011, 0.4939, 0.9624], ["Sc", 0.5126, 0.3554, 0.6963], ["O", 0.4035, 0.1375, 0.8424], ["Zr", 0.7223, 0.9374, 0.7603], ["O", 0.5878, 0.9849, 0.7305], ["O", 0.3329, 0.6664, 0.667], ["Zr", 0.5214, 0.086, 0.8717], ["Sc", 0.4757, 0.7865, 0.8195], ["O", 0.4954, 0.4929, 0.9625], ["O", 0.8616, 0.3722, 0.9081], ["O", 0.1667, 0.3373, 0.9611], ["Sc", 0.8538, 0.5171, 0.937], ["O", 0.6597, 0.0024, 0.8941], ["O", 0.2076, 0.5235, 0.9039], ["Sc", 0.2926, 0.4794, 0.6985], ["O", 0.8695, 0.1583, 0.773], ["O", 0.0198, 0.0142, 0.9613], ["Sc", 0.3696, 0.5318, 0.873], ["O", 0.5061, 0.1962, 0.7231], ["O", 0.8381, 0.172, 0.6704], ["Sc", 0.5184, 0.8194, 0.6991], ["O", 0.9935, 0.5012, 0.8469], ["O", 0.5772, 0.7197, 0.7845], ["O", 0.1298, 0.5157, 0.7869], ["O", 0.1409, 0.0924, 0.7254], ["O", 0.6841, 0.4961, 0.9031], ["O", 0.1612, 0.3261, 0.6673], ["Sc", 0.514, 0.348, 0.9313], ["O", 0.8472, 0.3991, 0.7901], ["O", 0.2874, 0.6215, 0.8449], ["O", 0.1587, 0.2588, 0.7927]]}, "structure_after_r2scan": {"lattice_angstrom": [[9.228, 5.328, 0.0], [-9.228, 5.328, 0.0], [0.0, 0.0, 43.484]], "sites_fractional": [["Si", 0.9983, 0.5018, 0.6312], ["Si", 0.1654, 0.8331, 0.6293], ["Si", 0.9958, 0.9938, 0.6301], ["Si", 0.1623, 0.3285, 0.6297], ["Si", 0.3304, 0.6633, 0.6291], ["Si", 0.3335, 0.1681, 0.6293], ["Si", 0.4944, 0.4984, 0.6306], ["Si", 0.6644, 0.8305, 0.6297], ["Si", 0.4978, 0.9949, 0.6317], ["Si", 0.6664, 0.3312, 0.6311], ["Si", 0.8273, 0.6598, 0.6306], ["Si", 0.832, 0.1643, 0.6324], ["C", 0.1652, 0.666, 0.6157], ["C", 0.3338, 0.9999, 0.6162], ["C", 0.1636, 0.1626, 0.6158], ["C", 0.3288, 0.4964, 0.6155], ["C", 0.4976, 0.8306, 0.6159], ["C", 0.5011, 0.3343, 0.6161], ["C", 0.6631, 0.6636, 0.6159], ["C", 0.8315, 0.9989, 0.6162], ["C", 0.6647, 0.1634, 0.6174], ["C", 0.831, 0.4964, 0.6161], ["C", 0.996, 0.8281, 0.616], ["C", 0.9967, 0.3326, 0.617], ["Si", 0.1662, 0.6663, 0.5723], ["Si", 0.3338, 0.0001, 0.5725], ["Si", 0.1659, 0.1657, 0.5723], ["Si", 0.3326, 0.4993, 0.5722], ["Si", 0.4996, 0.8331, 0.5724], ["Si", 0.5008, 0.3339, 0.5725], ["Si", 0.6659, 0.6659, 0.5725], ["Si", 0.8331, 0.0002, 0.5727], ["Si", 0.6664, 0.166, 0.5731], ["Si", 0.8328, 0.4991, 0.5726], ["Si", 0.999, 0.8322, 0.5725], ["Si", 0.9989, 0.3331, 0.5729], ["C", 0.1667, 0.5, 0.558], ["C", 0.3333, 0.8333, 0.558], ["C", 0.1667, 1.0, 0.558], ["C", 0.3333, 0.3333, 0.558], ["C", 0.5, 0.6667, 0.558], ["C", 0.5, 0.1667, 0.558], ["C", 0.6667, 0.5, 0.558], ["C", 0.8333, 0.8333, 0.558], ["C", 0.6667, 1.0, 0.558], ["C", 0.8333, 0.3333, 0.558], ["C", 0.0, 0.6667, 0.558], ["C", 0.0, 0.1667, 0.558], ["Si", 0.1667, 0.5, 0.5144], ["Si", 0.3333, 0.8333, 0.5144], ["Si", 0.1667, 1.0, 0.5144], ["Si", 0.3333, 0.3333, 0.5144], ["Si", 0.5, 0.6667, 0.5144], ["Si", 0.5, 0.1667, 0.5144], ["Si", 0.6667, 0.5, 0.5144], ["Si", 0.8333, 0.8333, 0.5144], ["Si", 0.6667, 1.0, 0.5144], ["Si", 0.8333, 0.3333, 0.5144], ["Si", 0.0, 0.6667, 0.5144], ["Si", 0.0, 0.1667, 0.5144], ["C", 0.1667, 0.6667, 0.4999], ["C", 0.3333, 0.0, 0.4999], ["C", 0.1667, 0.1667, 0.4999], ["C", 0.3333, 0.5, 0.4999], ["C", 0.5, 0.8333, 0.4999], ["C", 0.5, 0.3333, 0.4999], ["C", 0.6667, 0.6667, 0.4999], ["C", 0.8333, 0.0, 0.4999], ["C", 0.6667, 0.1667, 0.4999], ["C", 0.8333, 0.5, 0.4999], ["C", 0.0, 0.8333, 0.4999], ["C", 0.0, 0.3333, 0.4999], ["Si", 0.1667, 0.6667, 0.4565], ["Si", 0.3333, 0.0, 0.4565], ["Si", 0.1667, 0.1667, 0.4565], ["Si", 0.3333, 0.5, 0.4565], ["Si", 0.5, 0.8333, 0.4565], ["Si", 0.5, 0.3333, 0.4565], ["Si", 0.6667, 0.6667, 0.4565], ["Si", 0.8333, 0.0, 0.4565], ["Si", 0.6667, 0.1667, 0.4565], ["Si", 0.8333, 0.5, 0.4565], ["Si", 0.0, 0.8333, 0.4565], ["Si", 0.0, 0.3333, 0.4565], ["C", 1.0, 0.5, 0.4422], ["C", 0.1667, 0.8333, 0.4422], ["C", 0.0, 0.0, 0.4422], ["C", 0.1667, 0.3333, 0.4422], ["C", 0.3333, 0.6667, 0.4422], ["C", 0.3333, 0.1667, 0.4422], ["C", 0.5, 0.5, 0.4422], ["C", 0.6667, 0.8333, 0.4422], ["C", 0.5, 1.0, 0.4422], ["C", 0.6667, 0.3333, 0.4422], ["C", 0.8333, 0.6667, 0.4422], ["C", 0.8333, 0.1667, 0.4422], ["Si", 1.0, 0.5, 0.3986], ["Si", 0.1667, 0.8333, 0.3986], ["Si", 0.0, 0.0, 0.3986], ["Si", 0.1667, 0.3333, 0.3986], ["Si", 0.3333, 0.6667, 0.3986], ["Si", 0.3333, 0.1667, 0.3986], ["Si", 0.5, 0.5, 0.3986], ["Si", 0.6667, 0.8333, 0.3986], ["Si", 0.5, 1.0, 0.3986], ["Si", 0.6667, 0.3333, 0.3986], ["Si", 0.8333, 0.6667, 0.3986], ["Si", 0.8333, 0.1667, 0.3986], ["C", 0.1667, 0.6667, 0.3841], ["C", 0.3333, 0.0, 0.3841], ["C", 0.1667, 0.1667, 0.3841], ["C", 0.3333, 0.5, 0.3841], ["C", 0.5, 0.8333, 0.3841], ["C", 0.5, 0.3333, 0.3841], ["C", 0.6667, 0.6667, 0.3841], ["C", 0.8333, 0.0, 0.3841], ["C", 0.6667, 0.1667, 0.3841], ["C", 0.8333, 0.5, 0.3841], ["C", 0.0, 0.8333, 0.3841], ["C", 0.0, 0.3333, 0.3841], ["H", 0.1667, 0.6667, 0.3595], ["H", 0.3333, 0.0, 0.3595], ["H", 0.1667, 0.1667, 0.3595], ["H", 0.3333, 0.5, 0.3595], ["H", 0.5, 0.8333, 0.3595], ["H", 0.5, 0.3333, 0.3595], ["H", 0.6667, 0.6667, 0.3595], ["H", 0.8333, 0.0, 0.3595], ["H", 0.6667, 0.1667, 0.3595], ["H", 0.8333, 0.5, 0.3595], ["H", 0.0, 0.8333, 0.3595], ["H", 0.0, 0.3333, 0.3595], ["Si", 0.0025, 0.5, 0.0002], ["Si", 0.1657, 0.8348, 0.9998], ["Si", 0.0031, 0.0038, 0.9996], ["Si", 0.1665, 0.3339, 0.0003], ["Si", 0.3393, 0.6732, 0.9998], ["Si", 0.3351, 0.1683, 0.9994], ["Si", 0.5019, 0.4997, 0.0001], ["Si", 0.6694, 0.8371, 0.9997], ["Si", 0.5011, 0.9997, 0.9994], ["Si", 0.6689, 0.3368, 0.9996], ["Si", 0.8351, 0.6688, 0.0007], ["Si", 0.8353, 0.1684, 0.9988], ["C", 0.1693, 0.669, 0.0135], ["C", 0.3346, 0.0013, 0.0137], ["C", 0.1695, 0.1692, 0.0141], ["C", 0.3345, 0.5021, 0.0137], ["C", 0.5034, 0.8366, 0.0149], ["C", 0.5011, 0.3334, 0.0144], ["C", 0.6676, 0.6681, 0.0138], ["C", 0.8361, 0.0023, 0.0139], ["C", 0.6674, 0.1681, 0.0131], ["C", 0.8359, 0.5018, 0.0145], ["C", 0.0008, 0.8359, 0.0146], ["C", 0.0016, 0.3341, 0.0147], ["Si", 0.1671, 0.6671, 0.0575], ["Si", 0.3337, 0.0003, 0.0575], ["Si", 0.1671, 0.167, 0.0577], ["Si", 0.3333, 0.5003, 0.0576], ["Si", 0.5006, 0.834, 0.0579], ["Si", 0.5, 0.3329, 0.0578], ["Si", 0.6667, 0.667, 0.0576], ["Si", 0.8338, 0.0004, 0.0574], ["Si", 0.6666, 0.1667, 0.0572], ["Si", 0.8337, 0.5001, 0.0578], ["Si", 1.0, 0.8338, 0.0579], ["Si", 0.0002, 0.3332, 0.0578], ["C", 0.1667, 0.5, 0.0723], ["C", 0.3333, 0.8333, 0.0723], ["C", 0.1667, 1.0, 0.0723], ["C", 0.3333, 0.3333, 0.0723], ["C", 0.5, 0.6667, 0.0723], ["C", 0.5, 0.1667, 0.0723], ["C", 0.6667, 0.5, 0.0723], ["C", 0.8333, 0.8333, 0.0723], ["C", 0.6667, 1.0, 0.0723], ["C", 0.8333, 0.3333, 0.0723], ["C", 0.0, 0.6667, 0.0723], ["C", 0.0, 0.1667, 0.0723], ["Si", 0.1667, 0.5, 0.1158], ["Si", 0.3333, 0.8333, 0.1158], ["Si", 0.1667, 1.0, 0.1158], ["Si", 0.3333, 0.3333, 0.1158], ["Si", 0.5, 0.6667, 0.1158], ["Si", 0.5, 0.1667, 0.1158], ["Si", 0.6667, 0.5, 0.1158], ["Si", 0.8333, 0.8333, 0.1158], ["Si", 0.6667, 1.0, 0.1158], ["Si", 0.8333, 0.3333, 0.1158], ["Si", 0.0, 0.6667, 0.1158], ["Si", 0.0, 0.1667, 0.1158], ["C", 0.1667, 0.6667, 0.1303], ["C", 0.3333, 0.0, 0.1303], ["C", 0.1667, 0.1667, 0.1303], ["C", 0.3333, 0.5, 0.1303], ["C", 0.5, 0.8333, 0.1303], ["C", 0.5, 0.3333, 0.1303], ["C", 0.6667, 0.6667, 0.1303], ["C", 0.8333, 0.0, 0.1303], ["C", 0.6667, 0.1667, 0.1303], ["C", 0.8333, 0.5, 0.1303], ["C", 0.0, 0.8333, 0.1303], ["C", 0.0, 0.3333, 0.1303], ["Si", 0.1667, 0.6667, 0.1737], ["Si", 0.3333, 0.0, 0.1737], ["Si", 0.1667, 0.1667, 0.1737], ["Si", 0.3333, 0.5, 0.1737], ["Si", 0.5, 0.8333, 0.1737], ["Si", 0.5, 0.3333, 0.1737], ["Si", 0.6667, 0.6667, 0.1737], ["Si", 0.8333, 0.0, 0.1737], ["Si", 0.6667, 0.1667, 0.1737], ["Si", 0.8333, 0.5, 0.1737], ["Si", 0.0, 0.8333, 0.1737], ["Si", 0.0, 0.3333, 0.1737], ["C", 1.0, 0.5, 0.1881], ["C", 0.1667, 0.8333, 0.1881], ["C", 0.0, 0.0, 0.1881], ["C", 0.1667, 0.3333, 0.1881], ["C", 0.3333, 0.6667, 0.1881], ["C", 0.3333, 0.1667, 0.1881], ["C", 0.5, 0.5, 0.1881], ["C", 0.6667, 0.8333, 0.1881], ["C", 0.5, 1.0, 0.1881], ["C", 0.6667, 0.3333, 0.1881], ["C", 0.8333, 0.6667, 0.1881], ["C", 0.8333, 0.1667, 0.1881], ["Si", 1.0, 0.5, 0.2316], ["Si", 0.1667, 0.8333, 0.2316], ["Si", 0.0, 0.0, 0.2316], ["Si", 0.1667, 0.3333, 0.2316], ["Si", 0.3333, 0.6667, 0.2316], ["Si", 0.3333, 0.1667, 0.2316], ["Si", 0.5, 0.5, 0.2316], ["Si", 0.6667, 0.8333, 0.2316], ["Si", 0.5, 1.0, 0.2316], ["Si", 0.6667, 0.3333, 0.2316], ["Si", 0.8333, 0.6667, 0.2316], ["Si", 0.8333, 0.1667, 0.2316], ["C", 0.1667, 0.6667, 0.2461], ["C", 0.3333, 0.0, 0.2461], ["C", 0.1667, 0.1667, 0.2461], ["C", 0.3333, 0.5, 0.2461], ["C", 0.5, 0.8333, 0.2461], ["C", 0.5, 0.3333, 0.2461], ["C", 0.6667, 0.6667, 0.2461], ["C", 0.8333, 0.0, 0.2461], ["C", 0.6667, 0.1667, 0.2461], ["C", 0.8333, 0.5, 0.2461], ["C", 0.0, 0.8333, 0.2461], ["C", 0.0, 0.3333, 0.2461], ["H", 0.1667, 0.6667, 0.2707], ["H", 0.3333, 0.0, 0.2707], ["H", 0.1667, 0.1667, 0.2707], ["H", 0.3333, 0.5, 0.2707], ["H", 0.5, 0.8333, 0.2707], ["H", 0.5, 0.3333, 0.2707], ["H", 0.6667, 0.6667, 0.2707], ["H", 0.8333, 0.0, 0.2707], ["H", 0.6667, 0.1667, 0.2707], ["H", 0.8333, 0.5, 0.2707], ["H", 0.0, 0.8333, 0.2707], ["H", 0.0, 0.3333, 0.2707], ["O", 0.4756, 0.1567, 0.9089], ["Sc", 0.2687, 0.9236, 0.8182], ["Sc", 0.0092, 0.1444, 0.6976], ["O", 0.4214, 0.8932, 0.8438], ["Sc", 0.969, 0.3479, 0.7544], ["O", 0.2682, 0.0474, 0.777], ["O", 0.6716, 0.3553, 0.9619], ["O", 0.8572, 0.9877, 0.7221], ["O", 0.9313, 0.7393, 0.7216], ["O", 0.9985, 0.6797, 0.9053], ["O", 0.5106, 0.6639, 0.909], ["O", 0.8568, 0.8962, 0.8452], ["O", 0.3448, 0.3537, 0.9109], ["O", 0.6719, 0.9461, 0.8079], ["O", 0.3432, 0.179, 0.667], ["O", 0.1122, 0.3149, 0.7276], ["Sc", 0.7984, 0.4218, 0.8718], ["O", 0.9314, 0.1854, 0.8382], ["Sc", 0.3242, 0.983, 0.934], ["O", 0.3573, 0.8533, 0.9052], ["Sc", 0.0531, 0.8779, 0.7537], ["O", 0.6297, 0.7351, 0.7256], ["O", 0.3692, 0.8338, 0.7856], ["Sc", 0.1661, 0.1678, 0.9283], ["Sc", 0.2585, 0.2348, 0.7545], ["O", 0.6647, 0.4716, 0.7271], ["O", 0.1545, 0.989, 0.9077], ["Sc", 0.1681, 0.6614, 0.8812], ["Sc", 0.8139, 0.8061, 0.6966], ["O", 0.3243, 0.6515, 0.7231], ["O", 0.6904, 0.2255, 0.8523], ["Sc", 0.69, 0.6695, 0.8858], ["O", 0.8833, 0.8811, 0.78], ["O", 0.3933, 0.4042, 0.7255], ["Sc", 0.7457, 0.1642, 0.8105], ["O", 0.4568, 0.3503, 0.7801], ["Sc", 0.3393, 0.5115, 0.9389], ["O", 0.8576, 0.8505, 0.9011], ["Sc", 0.985, 0.3194, 0.9331], ["O", 0.1189, 0.7678, 0.8459], ["Sc", 0.6661, 0.3535, 0.7675], ["O", 0.583, 0.1535, 0.7835], ["O", 0.1595, 0.8419, 0.9622], ["Zr", 0.9405, 0.5868, 0.8125], ["Sc", 0.2676, 0.0138, 0.6969], ["O", 0.336, 0.1679, 0.9607], ["Sc", 0.4294, 0.0124, 0.7563], ["O", 0.7479, 0.5676, 0.7882], ["Sc", 0.3141, 0.2231, 0.8196], ["O", 0.0031, 0.5236, 0.669], ["O", 0.8438, 0.6717, 0.9628], ["Sc", 0.9736, 0.0549, 0.8106], ["O", 0.9865, 0.9824, 0.6678], ["O", 0.563, 0.6501, 0.8482], ["O", 0.4998, 0.9851, 0.67], ["O", 0.8447, 0.1771, 0.9619], ["Sc", 0.7294, 0.7182, 0.8157], ["O", 0.6615, 0.8251, 0.6674], ["O", 0.4897, 0.984, 0.9612], ["O", 0.3582, 0.6835, 0.962], ["Sc", 0.021, 0.8664, 0.8663], ["Sc", 0.2089, 0.6734, 0.7609], ["O", 0.2675, 0.3473, 0.8454], ["Sc", 0.1734, 0.6834, 0.6951], ["O", 0.1751, 0.8397, 0.6672], ["O", 0.0391, 0.5553, 0.7295], ["O", 0.0075, 0.1747, 0.9058], ["O", 0.1268, 0.0169, 0.8314], ["Sc", 0.5622, 0.5512, 0.7552], ["O", 0.2433, 0.8563, 0.7283], ["Sc", 0.986, 0.8373, 0.9354], ["O", 0.6657, 0.845, 0.9622], ["Sc", 0.6636, 0.1543, 0.6988], ["O", 0.8233, 0.6268, 0.8474], ["O", 0.0795, 0.7453, 0.7842], ["O", 0.6686, 0.3296, 0.6699], ["O", 0.4744, 0.4892, 0.6683], ["Sc", 0.1171, 0.3948, 0.8272], ["Sc", 0.8561, 0.5254, 0.7049], ["Zr", 0.5382, 0.854, 0.93], ["O", 0.8138, 0.6466, 0.6681], ["O", 0.7873, 0.3122, 0.7288], ["Sc", 0.8523, 0.0426, 0.8776], ["O", 0.9986, 0.4906, 0.9625], ["Sc", 0.508, 0.3489, 0.6951], ["O", 0.3968, 0.118, 0.8422], ["Zr", 0.7202, 0.9206, 0.7603], ["O", 0.5857, 0.9731, 0.7303], ["O", 0.3273, 0.6591, 0.6675], ["Zr", 0.5097, 0.0635, 0.8721], ["Sc", 0.4672, 0.7667, 0.8196], ["O", 0.4935, 0.4866, 0.9626], ["O", 0.8605, 0.3678, 0.9083], ["O", 0.1654, 0.3331, 0.9614], ["Sc", 0.8522, 0.5133, 0.9366], ["O", 0.6553, 0.9894, 0.8944], ["O", 0.2011, 0.5113, 0.9047], ["Sc", 0.2838, 0.4654, 0.699], ["O", 0.8623, 0.1406, 0.7736], ["O", 0.0188, 0.0107, 0.9618], ["Sc", 0.3615, 0.5124, 0.8732], ["O", 0.4684, 0.1572, 0.719], ["O", 0.8317, 0.1619, 0.6707], ["Sc", 0.5124, 0.8046, 0.6993], ["O", 0.9857, 0.4828, 0.8478], ["O", 0.5716, 0.7016, 0.7846], ["O", 0.1244, 0.495, 0.7866], ["O", 0.1474, 0.0686, 0.723], ["O", 0.6815, 0.4873, 0.9034], ["O", 0.1555, 0.3179, 0.6673], ["Sc", 0.5118, 0.3385, 0.9316], ["O", 0.8449, 0.3831, 0.7917], ["O", 0.2774, 0.6015, 0.8455], ["O", 0.1519, 0.2331, 0.7922]]}, "definitions": "The barrier for holes is the channel's valence edge less the insulator's, and that for electrons is the insulator's conduction edge less the channel's. By our own rule, the glass's valence edge passes over one filled level for every 20 anions, which in oxides usually puts it 0.2 to 0.7 eV under the highest, and with nitrogen can put it further. Its conduction edge passes over up to as many empty levels that are spread over fewer than ten atoms.", "run_times": ["r²SCAN and HSE06 on the channel's crystal (8 atoms): 8 s on 16 vCPUs (Intel Xeon).", "melt, quench and vibrations of the glass with PET-MAD, 6 runs (102 atoms): 2,577 to 2,705 s each on 4 vCPUs (AMD EPYC).", "r²SCAN relaxation of the glass in the DFT code, 6 runs (102 atoms): 102 to 229 s each on 16 vCPUs (AMD EPYC, Intel Xeon).", "levels of the glass in the DFT code, once with HSE06 and twice with dielectric-dependent PBE0, 6 runs (102 atoms): 208 to 728 s each on 16 vCPUs (AMD EPYC, Intel Xeon).", "melt and quench of the insulator on the channel with PET-MAD, 10 runs (282 atoms): 1,263 to 1,778 s each on 16 vCPUs (AMD EPYC).", "r²SCAN relaxation of the stack in the DFT code, 10 runs (378 atoms): 177 to 737 s each on 16 vCPUs (AMD EPYC, Intel Xeon)."]}